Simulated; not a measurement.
{"formula": "Zn2V3O8", "space_group": "C2/m", "property": "relaxed structure and formation energy", "method": {"name": "r²SCAN+U (U = 1 eV on V)", "program": "dft", "known_error": "On oxides and halides with a U in our tests, it missed measured formation enthalpies by 0.03 eV per atom and volumes by 1% on average. Its competing phases and elements may have used one too. Put on one zero, their energies agreed within 0.13 meV per atom in nine of ten, but about one magnetic run in fifty ended in another state."}, "notes": ["A learned potential took the relaxation's first steps, and DFT finished it. No distortion of lower symmetry was looked for, except any that an order of spins or orbitals brings, so the crystal may be unstable against one.", "The hull is built from a list of measured and predicted phases of these elements, in the same method. Most of those were relaxed by a learned potential and then loosely by DFT, which in a few left the potential's cell as it was.", "The energies of the metals with a U, and of O₂, F₂ and Cl₂, each have a shift that is fitted to measured formation enthalpies.", "A label such as V1 counts that element's sites, in the structure's order.", "The formation energy is relative to hcp Zn, V's fitted energy and O₂'s fitted energy.", "The relaxed crystal is itself among the listed phases, one from the Materials Project.", "Its gap is called direct or indirect in the zone of the magnetic cell, which is twice as large as the crystal's primitive cell and folds its bands.", "In our tests on six oxides and oxyhalides of Ti or V with one d electron, the gap in r²SCAN with a U was 0.1 to 0.7 eV too narrow in three, but about 0.8 too wide in the three whose measured gaps are only 0.1 to 0.2 eV.", "r²SCAN+U can choose the wrong magnetic order, or give one to a crystal that really has none.", "A U can give moments to a compound with one d electron that really has none, as it does the metal SrVO₃, and VO₂, whose ions really pair."], "caution": "Some of these results are doubtful; see the notes after them.", "structure": {"cell": {"a": 9.859, "b": 5.848, "c": 4.905, "beta": 102.15}, "sites": [["Zn", "4i", 0.2892, 0, 0.9081], ["V", "2a", 0, 0, 0], ["V", "4h", 0, 0.2655, 0.5], ["O", "4i", 0.0997, 0, 0.356], ["O", "4i", 0.3948, 0, 0.6152], ["O", "8j", 0.1189, 0.2281, 0.8552]], "relaxed_in": "r²SCAN+U (U = 1 eV on V)", "before_relaxation": {"source": "a calculated one from the Alexandria database", "space_group": "C2/m", "cell": {"a": 9.984, "b": 5.974, "c": 4.997, "beta": 101.81}, "sites": [["Zn", "4i", 0.2917, 0, 0.9091], ["V", "2a", 0, 0, 0], ["V", "4h", 0, 0.2612, 0.5], ["O", "4i", 0.0995, 0, 0.3564], ["O", "4i", 0.3968, 0, 0.6132], ["O", "8j", 0.1195, 0.2267, 0.8563]]}}, "values": {"formation_energy_eV_per_atom": -2.198, "energy_above_hull_meV_per_atom": 46, "band_gap_eV": 1.09, "gap_is_direct": true, "least_direct_gap_eV": 1.09, "density_g_per_cm3": 4.94, "volume_Å3_per_atom": 10.63, "magnetic_order": "antiferromagnetic", "kind_of_order_is_decided_in_this_method": true, "net_moment_μB_per_formula_unit": 0.0, "dimensions_of_bonding": 3, "is_polar": false, "nearest_neighbours_Å": {"V–O": 1.81, "Zn–O": 1.94}, "neighbours": {"Zn": "5 O (1 at 1.94, 2 at 2.06 and 2 at 2.12 Å) [distorted ZnO₅ square pyramid]", "V1": "6 O (2 at 1.81 and 4 at 2.00 Å) [VO₆ octahedron, uneven bonds, angles 84 to 96°]", "V2": "6 O (2 at 1.88, 2 at 1.90 and 2 at 2.04 Å) [VO₆ octahedron, angles 81 to 97°]", "O1": "3 V (1 at 1.81 and 2 at 2.04 Å)", "O2": "2 V at 1.88 Å and 1 Zn at 1.94 Å", "O3": "2 V at 1.90 and 2.00 Å and 2 Zn at 2.06 and 2.12 Å"}, "shortest_distances_of_other_pairs_Å": {"V–V": 2.74, "Zn–V": 2.98, "Zn–Zn": 3.2}, "lowest_mixture_of_other_formulas": [{"formula": "Zn2V2O7", "space_group": "C2/c", "share_of_atoms": 0.564, "formation_energy_eV_per_atom": -2.153, "structure_is_from": "the Materials Project"}, {"formula": "ZnV2O4", "space_group": "I4_1/a", "share_of_atoms": 0.359, "formation_energy_eV_per_atom": -2.34, "structure_is_from": "the Materials Project"}, {"formula": "VO2", "space_group": "P2_1/c", "share_of_atoms": 0.077, "formation_energy_eV_per_atom": -2.465, "structure_is_from": "our own calculations"}], "energy_above_that_mixture_meV_per_atom": 46}, "notes_on_the_results": {"notes": ["Through its 5 O, Zn shares edges with 2 Zn and 1 V, and corners with 8 V. Through its 6 O, V1 shares edges with 2 Zn and 4 V, and corners with 4 Zn. Through its 6 O, V2 shares edges with 4 V, and corners with 6 Zn.", "Another structure of this formula, one from the Materials Project in space group P31c, lies 18 meV per atom below the crystal. That structure has a formation energy of −2.216 eV per atom and 10.6 Å³ per atom, and is listed with 26 atoms in its primitive cell. On its own mesh of k-points, that structure's gap is 1.1 eV in r²SCAN+U (a full calculation may find another magnetic order, and a gap that differs by about 1 eV).", "Occupations of the d shells' natural orbitals, out of 1 for each spin, with U = 1 eV on V: V1, majority 0.98, 0.38, 0.28 × 2, 0.21 and minority 0.33, 0.27, 0.18, 0.17, 0.10; V2, majority 0.97, 0.36, 0.30, 0.24, 0.21 and minority 0.32, 0.29, 0.19, 0.17, 0.12.", "The electrons with a U may settle in several states, and this is the lowest that a search found in this cell."]}, "run_times": {"relaxation_and_ground_state": ["The learned potential PET-OMat, first guess at the structure, which DFT may not use (13 atoms): 13 s on 4 vCPUs (AMD EPYC).", "r²SCAN+U single point, 9 runs (13 atoms): from 9 s (135 k-points, light settings) to 22 s (135 k-points, spin-polarised, light settings) on 4 vCPUs (AMD EPYC), summing to 2.3 min.", "r²SCAN+U single point, 17 runs (spin-polarised): from 4 s (26 atoms, 24 k-points, light settings) to 29 s (26 atoms, 192 k-points) on 16 vCPUs (AMD EPYC), summing to 3.7 min.", "r²SCAN+U search for the lowest filling of the orbitals, 2 runs (spin-polarised, light settings): 15 s (26 atoms, 12 k-points) and 40 s (13 atoms, 3×3×3 k-mesh) on 4 vCPUs (AMD EPYC).", "r²SCAN+U relaxation, 3 runs (spin-polarised): from 18 s (13 atoms, 135 k-points, 9 steps) to 22 s (26 atoms, 32 k-points, 7 steps) on 16 vCPUs (AMD EPYC), summing to 58 s.", "r²SCAN+U single point with band energies, 3 runs (26 atoms, 192 k-points, spin-polarised): from 25 s (bands at 15 k-points) to 42 s (bands at 143 k-points) on 16 vCPUs (AMD EPYC), summing to 99 s.", "Together these used 1.9 vCPU-hours."]}}